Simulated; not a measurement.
{"formula": "Ca3Ce2NpN6", "space_group": "C2/m", "property": "Bader charges", "method": {"name": "r²SCAN, with Bader's analysis of the density", "program": "our DFT code", "known_error": "In our tests on over 100 crystals, our DFT code's and VASP's mean charges of an element differed by 0.01 e in the median, and by about 0.3 e at most, in perchlorates, where our DFT code's match a calculation with all the electrons."}, "notes": ["A Bader charge is not an oxidation state: in a salt it's usually smaller, and in an alloy it also counts how the atoms share the space.", "Our own script averages the atoms' charges, and gives any maximum of the density on a bond between two like atoms of a non-metal or metalloid to those atoms.", "The values leave out spin–orbit coupling.", "The remaining notes are on the crystal's structure and ground state.", "A partly filled 5f shell has several states in r²SCAN, and a calculation can end in one that is up to 0.1 eV per atom above the lowest, with another gap and another ranking of the magnetic orders.", "The ground state's moments on neptunium are the spins alone, without the orbital moments that spin–orbit coupling brings. The real moments on neptunium, and their order, may be quite different, or they may vanish.", "r²SCAN puts the filled 5f levels of neptunium too high and the empty ones too low, so the real gap may be much wider than r²SCAN's.", "r²SCAN can choose the wrong magnetic order, or give one to a crystal that really has none."], "caution": "The crystal's structure or ground state is in some doubt; see the notes after the results.", "structure": {"cell": {"a": 6.155, "b": 10.661, "c": 6.053, "beta": 109.81}, "sites": [["Ca", "2a", 0, 0, 0], ["Ca", "4g", 0, 0.3334, 0], ["Ce", "4h", 0, 0.1667, 0.5], ["Np", "2d", 0, 0.5, 0.5], ["N", "4i", 0.2455, 0, 0.7202], ["N", "8j", 0.2378, 0.336, 0.7212]], "relaxed_in": "r²SCAN", "starting_structure": "a calculated one from the Alexandria database"}, "values": {"mean_charges_e": {"Ca": 1.46, "Ce": 1.97, "Np": 2.1, "N": -1.74}, "mean_basin_volumes_Å3": {"Ca": 12.6, "Ce": 16.7, "Np": 17.1, "N": 16.4}}, "ground_state": {"method": "r²SCAN", "program": "our DFT code", "energy_above_hull_meV_per_atom": 0, "magnetic_order": "ferromagnetic", "kind_of_order_is_decided_in_this_method": false}, "notes_on_the_results": {"notes": ["The remaining notes are on the crystal's structure and ground state.", "The magnetic order is undecided, since the lowest states are too close to rank with confidence."]}, "run_times": {"this_property": ["Our DFT code, r²SCAN single point with Bader charges (12 atoms, 240 k-points, spin-polarised): 6.2 min on 16 vCPUs (Intel Xeon)."]}}